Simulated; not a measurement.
{"formula": "BaLa2WO7", "space_group": "P2_1/c", "property": "electronic permittivity and Born charges", "method": {"name": "HSE06 perturbation theory, with the ions held, on the structure from r²SCAN", "program": "dft", "known_error": "In our tests of HSE06 on 19 crystals without moments, the electronic permittivity was typically 2% from the measured one, and at worst 35% too low."}, "notes": ["The indices and the reflectance, at normal incidence, hold well below the gap and above the vibrations, and the polarisability is by Clausius and Mossotti's relation. A single permittivity is a mean over directions, and the single index and the reflectance follow from the mean electronic permittivity. The principal indices are listed lowest first, and the birefringence is their spread.", "Tensors have x along a and y in the plane of a and b, and a Born tensor is that of the atom at its site's listed position, with a row for each direction of the field. An element's sites are numbered in the structure's order.", "The structure's stability wasn't tested in HSE06.", "The values leave out spin–orbit coupling.", "The remaining notes are on the crystal's structure and ground state.", "In a wide-gap oxide of Ti, V, Nb, Ta, Mo or W, the gap in r²SCAN is typically 0 to 15% below the measured edge of absorption, by our tests."], "values": {"electronic_permittivity": 4.3, "refractive_index": 2.07, "principal_refractive_indices": [2.053, 2.074, 2.091], "birefringence": 0.037, "reflectance_below_the_gap": 0.122, "electronic_polarisability_Å3_per_formula_unit": 20.2, "electronic_permittivity_tensor": [[4.29, 0, -0.08], [0, 4.3, 0], [-0.08, 0, 4.3]], "born_charges_e": [{"site": "Ba", "mean": 2.89, "tensor": [[2.91, 0.11, -0.27], [0.11, 2.98, 0.26], [0.02, 0.26, 2.77]]}, {"site": "La1", "mean": 4.5, "tensor": [[4.49, 0.05, 0.14], [0.09, 3.94, 0.07], [0.04, -0.27, 5.09]]}, {"site": "La2", "mean": 4.06, "tensor": [[3.64, -0.42, 0.03], [-0.29, 4.51, 0.11], [-0.34, 0.19, 4.03]]}, {"site": "W", "mean": 7.06, "tensor": [[7.2, 0.02, -0.31], [0.11, 7.15, 0.03], [-0.08, -0.01, 6.83]]}, {"site": "O1", "mean": -2.62, "tensor": [[-4.5, 0, 0.03], [-0.17, -1.69, 0], [-0.18, 0.01, -1.69]]}, {"site": "O2", "mean": -2.63, "tensor": [[-1.9, -0.03, 0.15], [-0.05, -2.69, 0.74], [0.24, 0.92, -3.3]]}, {"site": "O3", "mean": -2.54, "tensor": [[-1.83, -0.17, 0.25], [-0.22, -3.32, 0.93], [0.33, 0.95, -2.49]]}, {"site": "O4", "mean": -2.77, "tensor": [[-1.96, -0.15, 0.16], [-0.1, -3.4, 1.29], [0.06, 1.13, -2.93]]}, {"site": "O5", "mean": -2.62, "tensor": [[-1.94, 0.04, 0.06], [0.06, -2.59, -1.57], [-0.03, -1.3, -3.33]]}, {"site": "O6", "mean": -2.6, "tensor": [[-3.71, -0.22, -0.43], [-0.03, -1.92, 0.26], [-0.27, 0.22, -2.16]]}, {"site": "O7", "mean": -2.73, "tensor": [[-2.4, 0.17, 0.2], [0.14, -2.97, -0.12], [0.2, -0.08, -2.82]]}]}, "structure": {"cell": {"a": 8.906, "b": 5.84, "c": 12.881, "beta": 105.07}, "sites": [["Ba", "4e", 0.0176, 0.0174, 0.3654], ["La", "4e", 0.3042, 0.5127, 0.4162], ["La", "4e", 0.4333, 0.0176, 0.6319], ["W", "4e", 0.2182, 0.0264, 0.1616], ["O", "4e", 0.0045, 0.0263, 0.1572], ["O", "4e", 0.1931, 0.2383, 0.0418], ["O", "4e", 0.2051, 0.7305, 0.5692], ["O", "4e", 0.2423, 0.189, 0.7479], ["O", "4e", 0.2648, 0.6457, 0.7927], ["O", "4e", 0.4425, 0.0471, 0.1784], ["O", "4e", 0.4949, 0.2381, 0.4901]], "relaxed_in": "r²SCAN", "starting_structure": "a calculated one from the Materials Project"}, "ground_state": {"method": "r²SCAN", "program": "dft", "energy_above_hull_meV_per_atom": 0, "magnetic_order": "none"}, "notes_on_the_results": {"notes": ["The remaining notes are on the crystal's structure and ground state.", "The crystal's relaxation began in space group Pc with 44 atoms in the primitive cell, and ended within 0.03 Å of the higher symmetry of space group P2_1/c."]}, "run_times": {"this_property": ["HSE06 single point (44 atoms, 9 k-points): 50 s on 16 vCPUs (AMD EPYC).", "HSE06 DFPT permittivity and Born charges with their ground state (44 atoms, 9 k-points, further k-points of its own for the field's response): 2.2 min on 32 vCPUs (AMD EPYC).", "Together these used 85 vCPU-minutes."]}}